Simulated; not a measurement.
{"formula": "Ta2BS", "space_group": "P6_3/mmc", "property": "optical response and colour of a metal", "method": {"name": "r²SCAN", "program": "dft", "known_error": "In our tests on 21 metals, its reflectance near 633 nm missed the measured one by 4 percentage points in the median, but by 19 to 28 in copper, TiN and AuAl₂, and in an earlier test by 38 in VN."}, "notes": ["The spectrum is that of independent particles, without local fields or spin–orbit coupling. The free electrons' damping isn't calculated, but taken as 0.1 eV. The transitions between bands are smeared by 0.1 eV, and their lifetimes, which would smooth peaks and dips, are left out.", "A reflectance is a flat surface's at normal incidence, and the colour is that of its mirror reflection in daylight. They and ε are means over polarisations. The film is free-standing and has that mean ε, and the sunlight is AM1.5G. The sphere is far smaller than the wavelength, and a value for a range is a mean over photon energy.", "The lowest plasmon is taken as the first energy at which ε₁ rises through zero with an ε₂ under 2, or under 5 if that zero is sharp. The strongest peak of energy loss can lie far higher. Over 8 eV ε₁ often grazes zero, so the plasmon can be many eV wide, and another zero could have counted. Its energy hasn't been tested against measurement."], "structure": {"cell": {"a": 3.358, "c": 11.492}, "sites": [["Ta", "4f", "1/3", "2/3", 0.5986], ["B", "2a", 0, 0, 0], ["S", "2c", "1/3", "2/3", 0.25]], "relaxed_in": "r²SCAN", "starting_structure": "a calculated one from the Open Quantum Materials Database"}, "values": {"unscreened_plasma_energy_of_free_electrons_eV": 5.24, "least_unscreened_plasma_energy_over_polarisations_eV": 4.29, "polarisation_of_plasmon_and_onset": "across c", "lowest_plasmon_eV": 22.4, "interband_onset_eV": null, "reflectance_percent": {"450 nm": 40, "550 nm": 44, "633 nm": 51, "650 nm": 53}, "permittivity_at_633_nm": {"ε1": -2.7, "ε2": 13}, "interband_ε2": {"0.5 eV": 27, "0.75 eV": 18, "1 eV": 36, "1.25 eV": 42, "1.5 eV": 22, "2 eV": 13, "3 eV": 11, "5 eV": 12}, "plasmonic_quality_−ε1/ε2_at_633_nm": 0.2, "colour_CIELAB": {"L*": 73, "a*": 5, "b*": 6, "C*": 8}, "sunlight_absorbed_by_an_opaque_piece_percent": 43, "daylight_through_a_10_nm_film_percent": 36, "width_of_hyperbolic_range_eV": 0.0, "absorption_of_a_small_sphere_in_water_um2_per_um3": {"400 to 700 nm": 18, "700 to 1350 nm": 5.3}, "mean_interband_ε2_from_800_to_2500_nm": 29}, "ground_state": {"method": "r²SCAN", "program": "dft", "energy_above_hull_meV_per_atom": 20, "magnetic_order": "none"}, "notes_on_the_results": {"notes": ["The free electrons' plasma energy is 5.24 eV (5.7 across c and 4.3 along c). The plasmon is given for light polarised across c, where the crystal conducts best. That polarisation's ε₁ first rises through zero at 1.00 eV, but with an ε₂ of 31 that is too damped to count as a plasmon. The lowest zero that is sharp, or has little loss, is the plasmon at 22.40 eV.", "Up to 8 eV, the mean ε₂ of the transitions between bands has local peaks of 46 at 1.2 eV and 13 at 6.5 eV. For light polarised across c, the ε₂ of the transitions between bands is already over 1 at 0.3 eV, the lowest energy that is looked at, so no onset is given. A clear window, in which it stays under 1 just above the plasmon, is looked for only where the plasmon lies under 5 eV.", "At 633 nm, depending on the polarisation, it reflects 50% across c and 54% along c, a contrast of 4 points.", "The absorption of a small sphere of it in water has no strong, clear peak between 0.5 and 5 eV. The sphere's plasmon needs ε₁ near −3.5 and a small ε₂.", "From 4.97 eV to 5.85 eV, ε₁ is negative for one polarisation and positive for another, and that is the widest of several such stretches. But to count as hyperbolic it has to be larger in size than ε₂ in both, and no such range is 0.05 eV wide. Within that stretch it comes nearest at 5.24 eV, where ε is 3.5 + 11i across c and −1.2 + 10i along c."]}, "run_times": {"this_property": ["r²SCAN single point with independent-particle optics (8 atoms, 676 k-points, 56 empty bands, k·p interpolation between the k-points): 12 min on 4 vCPUs (AMD EPYC)."]}}